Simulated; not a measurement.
{"formula": "Na2Ag2PaTe4", "space_group": "C2/m", "property": "refractive index and optical absorption", "method": {"name": "r²SCAN+rVV10 by independent particles, moved to HSE06's gap, without excitons, local fields, phonons or spin–orbit coupling", "program": "dft", "known_error": "We have no test on magnets, and in our tests on 54 other crystals with direct gaps over 1.2 eV, it missed the refractive index measured below the gap by 3% on average."}, "notes": ["In a magnet one shift for all transitions is crude, and those within an ion's own shell, which colour many such crystals, are missing. With Pa, spin–orbit coupling could lower the edge by anything from almost nothing to about 1.2 eV, and no value from this spectrum is corrected for that. If p, d or f levels of Pa and Te form a band edge, spin–orbit coupling mixes them, which can brighten a weak or forbidden transition, though not one that parity forbids, and can shrink the spread between polarisations. r²SCAN+rVV10 misplaces the f levels of Pa, so the transitions from or to them are unreliable.", "Spin–orbit coupling, which is left out, splits a partly filled f shell, and may change the gap and this spectrum markedly.", "The onsets share the error of HSE06's gap. We have no test on such magnets, and in our tests on four magnetic dioxides of actinides HSE06 missed the measured gap by 0.3 eV on average.", "The remaining notes are on the crystal's structure and ground state.", "Few compounds of Pa have been made, so a missing competing phase is likelier than usual.", "A partly filled 5f shell has several states in r²SCAN, and a calculation can end in one that is up to 0.1 eV per atom above the lowest, with another gap and another ranking of the magnetic orders.", "With moments on an open 5f shell, the gap in r²SCAN+rVV10 was typically one to two thirds of HSE06's in our tests, both without spin–orbit coupling, which may narrow them.", "With spin–orbit coupling a gap in r²SCAN+rVV10 is usually too narrow, so it needn't be nearer the real one than the gap without.", "r²SCAN+rVV10 can choose the wrong magnetic order, or give one to a crystal that really has none."], "caution": "Some of these results are doubtful; see the notes after them.", "structure": {"cell": {"a": 15.883, "b": 4.419, "c": 8.164, "beta": 115.02}, "sites": [["Na", "4i", 0.1337, 0, 0.5703], ["Ag", "4i", 0.3118, 0, 0.002], ["Pa", "2a", 0, 0, 0], ["Te", "4i", 0.2126, 0, 0.2338], ["Te", "4i", 0.5034, 0, 0.7368]], "relaxed_in": "r²SCAN+rVV10", "starting_structure": "a calculated one from the Alexandria database"}, "values": {"refractive_index_at_long_wavelengths": 2.82, "electronic_permittivity": 7.93, "refractive_index_at_589_nm": 3.31, "refractive_index_at_589_nm_by_polarisation": {"at 56° from c": 3.21, "along b": 3.32, "at 31° from a": 3.4}, "birefringence_at_long_wavelengths": 0.094, "birefringence_at_589_nm": 0.191, "abbe_number": null, "onset_of_direct_absorption_at_1_per_μm_eV": 1.89, "onset_above_band_gap_eV": 0.74, "onset_of_direct_absorption_at_10_per_μm_eV": 2.44, "direct_absorption_at_589_nm_per_μm": 2.7, "efficiency_of_an_ideal_solar_cell_0.5_μm_thick_by_direct_absorption_percent": 18.3}, "ground_state": {"method": "r²SCAN+rVV10", "program": "dft", "energy_above_hull_meV_per_atom": 7, "magnetic_order": "antiferromagnetic"}, "notes_on_the_results": {"notes": ["Every transition is moved up by 0.47 eV, which makes the least direct gap 1.15 eV, as in HSE06. That is also its band gap.", "The transition across r²SCAN+rVV10's least direct gap is weak: its Kane energy 2|p|²/m is 0.03 eV, as a mean over polarisations. The first transition at that point whose mean Kane energy is 1 eV or more lies 1.22 eV higher.", "Direct absorption that is under 1 per μm, but can still matter in a thick piece, begins at the least direct gap of 1.15 eV.", "Some polarisation reaches 1 per μm at 1.19 eV, but from 1.26 to 1.57 eV none does, and only at 2.01 eV do they all. The first polarisation lies at 3° from a and the last at 7° from c, 73° apart. In between, the strongest absorption falls back to 0.19 per μm, at 1.40 eV.", "Up to 8 eV, the mean ε₂, smoothed by 0.1 eV, has peaks of 11 at 3.4 eV and 9.4 at 5.7 eV.", "Light of 589 nm lies above the direct gap, so the index there is the real part of a complex one, which we haven't tested and which can change fast with the wavelength. The mean index rises by 0.3523 from 656 to 486 nm, for an Abbe number of 6.6, which doesn't count, since the crystal absorbs at or near those wavelengths.", "Sunlight (AM1.5G) offers 42.4 mA/cm² above the band gap of 1.15 eV, of which a film 500 nm thick on a mirror, with no reflection at its front, absorbs 23.6. With only the radiative loss of a perfect absorber with that gap, a film's efficiency would be 18.3%.", "A weaker band lies below the main absorption, and the onset at 1 per μm may be either's.", "The remaining notes are on the crystal's structure and ground state.", "The ground state's moments on protactinium are the spins alone, without the orbital moments that spin–orbit coupling brings. The real moments on protactinium, and their order, may be quite different, or they may vanish.", "The ground state's band edges weren't searched for again with spin–orbit coupling, so its gap with that may be too wide."]}, "run_times": {"this_property": ["HSE06 single point with band energies, 2 runs (18 atoms, 18 k-points, bands at 7 k-points, spin-polarised): 11 to 13 min each on 32 vCPUs (Intel Xeon).", "PBEsol+U single point, 2 runs (18 atoms, 8 k-points, spin-polarised): 27 s to 11 min each on 4 vCPUs (Intel Xeon).", "PBEsol+U search for the lowest filling of the orbitals (18 atoms, 8 k-points, spin-polarised, light settings): 4.6 min on 4 vCPUs (Intel Xeon).", "r²SCAN+rVV10 single point with independent-particle optics, with its SCF unconverged, 2 runs (18 atoms, 96 k-points, spin-polarised): 6.3 min (1 k-point for the optics, 53 empty bands) and 9.3 min (116 empty bands) on 16 vCPUs.", "r²SCAN+rVV10 single point with independent-particle optics, 2 runs (18 atoms, 96 k-points, spin-polarised): 18 min (1 k-point for the optics, 53 empty bands) and 31 min (116 empty bands, k·p interpolation between the k-points) on 32 vCPUs (Intel Xeon).", "Together these used 44 vCPU-hours."]}}